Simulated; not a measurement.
{"formula": "Ru(Se2O5)(SeO4)", "space_group": "Cc", "property": "magnetic ground state among collinear orders", "method": {"name": "r²SCAN", "program": "dft", "known_error": "On insulators without a U in our tests, it told rightly whether a magnet has a net moment or is an antiferromagnet in 124 of 135, missed measured ordered moments by 0.4 μB on average, and gave an order to 9 of 22 that really have none. Its competing phases and elements may have used any of our builds. Put on one zero, their energies agreed within 0.13 meV per atom in nine of ten, but about one magnetic run in fifty ended in another state."}, "notes": ["The moments are spins alone, and a site's is that within a sphere whose radius is about 0.4 of its atom's shortest bond. That holds only a third to three quarters of a 4d or 5d ion's spin.", "A label such as O1 counts that element's sites, in the structure's order."], "caution": "Some of these results are doubtful; see the notes after them.", "structure": {"cell": {"a": 14.026, "b": 7.686, "c": 9.25, "beta": 127.96}, "sites": [["Ru", "4a", 0, 0.2456, 0], ["Se", "4a", 0.0804, 0.4683, 0.7998], ["Se", "4a", 0.2495, 0.0023, 0.2541], ["Se", "4a", 0.376, 0.4812, 0.6397], ["O", "4a", 0.0639, 0.4674, 0.9675], ["O", "4a", 0.0675, 0.3136, 0.2575], ["O", "4a", 0.1508, 0.144, 0.0795], ["O", "4a", 0.1828, 0.0954, 0.8213], ["O", "4a", 0.2391, 0.4431, 0.9259], ["O", "4a", 0.316, 0.1076, 0.6923], ["O", "4a", 0.3494, 0.1479, 0.4229], ["O", "4a", 0.4243, 0.3188, 0.2375], ["O", "4a", 0.4449, 0.4748, 0.5396]], "relaxed_in": "r²SCAN", "starting_structure": "a calculated one from the Alexandria database"}, "values": {"magnetic_order": "antiferromagnetic", "kind_of_order_is_decided_in_this_method": true, "net_moment_μB_per_formula_unit": 0.0, "site_moments_μB": {"Ru": [1.07, -1.07], "O1": [0.03, -0.03], "O3": [0.1, -0.1], "O7": [0.07, -0.07], "O9": [0.03, -0.03]}, "list_of_orders": [{"order": "the ground state's order (spins opposed in all of the Ru–Ru pairs at 5.54 Å and all at 5.97 Å)", "energy_meV_per_magnetic_atom": -14.9}, {"order": "spins opposed in all of the Ru–Ru pairs at 5.54 Å and half at 5.97 Å", "energy_meV_per_magnetic_atom": -14.4}, {"order": "spins opposed in all of the Ru–Ru pairs at 5.54 Å and none at 5.97 Å", "energy_meV_per_magnetic_atom": -13.9}, {"order": "spins opposed in half of the Ru–Ru pairs at 5.54 Å and none at 5.97 Å", "energy_meV_per_magnetic_atom": -9.4}, {"order": "parallel spins", "energy_meV_per_magnetic_atom": 0}]}, "ground_state": {"method": "r²SCAN", "program": "dft", "energy_above_hull_meV_per_atom": 60}, "notes_on_the_results": {"notes": ["By their coarse meshes of k-points, the list's energies can be several meV off.", "Spins are opposed in all of the Ru–Ru pairs at 5.54 Å and in all at 5.97 Å. The spins form alternating (001) layers, 3.6 Å apart.", "This is the lowest state found from ten collinear starts. The list's distances and energies, per Ru, are from rougher runs with fewer k-points, on the structure relaxed from parallel spins. With the full k-points, and relaxed only where that promised a gain, this state lies 14.9 meV per Ru below parallel spins. Relaxing this order promised next to no gain, so its structure is the one to which the parallel start relaxed. The list leaves out further states, from −8.2 up.", "Without a U, the gap in r²SCAN of a compound with moments on an open d shell can be several times too narrow.", "The ground state leaves out spin–orbit coupling, which is strong on Ru, and can change or remove the moments, and with them the order and any gap."]}}